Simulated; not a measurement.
{"formula": "GaAlCr2O6", "space_group": "R3", "property": "lattice thermal conductivity", "of": {"temperature_K": 600}, "method": {"name": "the phonons' Boltzmann equation with three-phonon, four-phonon and isotope scattering but none by spins, and wave-like tunnelling between branches, on forces from r²SCAN+U", "program": "The DFT code, phono3py 4.13 and FourPhonon 1.3, with our own scripts for the force constants", "known_error": "In our test of r²SCAN near 300 K on 44 crystals that are bonded in three dimensions, it lay typically 13% above single crystals' measured values and 50% above polycrystals', and one in ten was off by a factor of 2. None of those was a metal or a magnet, or held hydrogen."}, "notes": ["Ga and Al are ordered here on sites with like surroundings, over which a real sample may mix them at random. The conductivity is the ordered model's. Scattering by disorder is left out, so the disordered alloy's may be several times lower, above all where it mixes unlike masses.", "The conductivity is a mean over directions, for the perfect lattice as it is at 0 K, whether or not that survives to this temperature.", "The force constants were fitted to the forces in 142 randomly displaced supercells, with Born charges found by perturbation theory with PBEsol+U, on the crystal as relaxed in that, with a U of 2.8 eV on Cr.", "The forces are those of the ferromagnetic state that was calculated, at 0 K. Heat that the spins carry is left out, and so is their scattering of phonons. That scattering would lower the lattice's part, above all where the spins are disordered. In our test at 300 K, MnF₂, MnO and MnTe, and NiO and Fe₂O₃ with a U, came out at 0.7 to 1.4 times their measured conductivities, but Cr₂O₃ at 3.4 times.", "The strongest bonds set the cubic forces' share, which says little of a loosely held atom.", "The carriers' medians are weighted by the heat that each mode carries, and that of the free path needn't be the product of the other two. These medians follow whichever modes still carry the heat, so more scattering can raise them.", "Branches are counted from the lowest at each wavevector.", "The phonons' mesh has 1,089 wavevectors, and a listed mode's share of the heat is that of all its equivalent wavevectors together. The modes nearest Γ also stand for the longer waves that the mesh misses, so their shares, and those of the lowest frequencies, depend on the mesh.", "Tunnelling between branches is in the conductivity, and is left out of the shares of the heat and of the medians.", "An element's sites are numbered in the order in which the structure lists them.", "The heat capacity and the diffusivity too are the vibrations' alone.", "Wavevectors q are in the reciprocal axes of the conventional cell.", "The remaining notes are on the crystal's structure and ground state.", "In our tests on oxides, the gap in r²SCAN with a U missed measured ones by 0.5 eV on average, and was about as often too wide as too narrow.", "r²SCAN+U can choose the wrong magnetic order, or give one to a crystal that really has none."], "values": {"conductivity_W_per_m_K": 8.1, "conductivity_by_axis_W_per_m_K": {"a": 8.0, "b": 8.0, "c": 8.5}, "isotopically_pure_conductivity_W_per_m_K": 8.2, "conductivity_in_100_nm_grains_W_per_m_K": 5.6, "frequency_below_which_heat_is_carried_in_100_nm_grains_cm-1": {"50%": 120, "90%": 317}, "percent_of_heat_by_the_lowest_three_branches_in_100_nm_grains": 78, "lattice_thermal_diffusivity_mm2_per_s": 2.0, "isochoric_heat_capacity_MJ_per_m3_K": 3.97, "heat_carriers": {"median_free_path_nm": 34, "median_speed_km_per_s": 4.7, "median_lifetime_ps": 6.2, "percent_of_heat_capacity_that_carries_half_the_heat": 0.49}, "frequency_below_which_heat_is_carried_cm-1": {"50%": 95, "90%": 277}, "percent_of_heat_by_frequency_cm-1": {"0 to 50": 8, "50 to 100": 45, "100 to 150": 25, "150 to 200": 7, "200 to 250": 2, "250 to 300": 5, "300 to 350": 2, "350 to 400": 2, "over 400": 4}, "percent_of_heat_by_branch": {"1": 25, "2": 31, "3": 29, "4": 1, "5": 1, "6": 2, "7 to 30": 11}, "modes_that_carry_the_most_heat": [{"branch": 3, "at": "q = (1/11, 0, 0)", "equivalent_wavevectors": 6, "frequency_cm-1": 63, "speed_km_per_s": 8.8, "lifetime_ps": 19, "percent_of_heat": 7.7}, {"branch": 3, "at": "q = (0, 0, 1/3)", "equivalent_wavevectors": 2, "frequency_cm-1": 70, "speed_km_per_s": 8.2, "lifetime_ps": 29, "percent_of_heat": 4.6}, {"branch": 1, "at": "q = (1/11, 0, 0)", "equivalent_wavevectors": 6, "frequency_cm-1": 34, "speed_km_per_s": 4.8, "lifetime_ps": 34, "percent_of_heat": 4.0}, {"branch": 2, "at": "q = (1/11, 0, 1/3)", "equivalent_wavevectors": 6, "frequency_cm-1": 53, "speed_km_per_s": 4.7, "lifetime_ps": 34, "percent_of_heat": 4.0}, {"branch": 1, "at": "q = (0, 1/11, 1/3)", "equivalent_wavevectors": 6, "frequency_cm-1": 52, "speed_km_per_s": 4.7, "lifetime_ps": 34, "percent_of_heat": 4.0}, {"branch": 3, "at": "q = (1/11, 0, 1/3)", "equivalent_wavevectors": 6, "frequency_cm-1": 95, "speed_km_per_s": 8.3, "lifetime_ps": 7.5, "percent_of_heat": 2.7}, {"branch": 3, "at": "q = (1/11, 1/11, 0)", "equivalent_wavevectors": 6, "frequency_cm-1": 108, "speed_km_per_s": 8.4, "lifetime_ps": 7.7, "percent_of_heat": 2.3}, {"branch": 2, "at": "q = (1/11, 0, 0)", "equivalent_wavevectors": 6, "frequency_cm-1": 36, "speed_km_per_s": 5.0, "lifetime_ps": 18, "percent_of_heat": 2.2}], "heat_capacity_weighted_anharmonic_linewidth_percent_of_frequency": 2.1, "cubic_forces_at_classical_thermal_displacements_percent_of_harmonic": 17, "four_phonon_percent_of_heat_carrying_phonons_scattering": 6, "tunnelling_percent_of_conductivity": 7}, "structure": {"cell": {"a": 4.944, "c": 13.372}, "sites": [["Ga", "3a", 0, 0, 0], ["Al", "3a", 0, 0, 0.4953], ["Cr", "3a", 0, 0, 0.2932], ["Cr", "3a", 0, 0, 0.796], ["O", "9b", 0.0318, 0.3501, 0.5588], ["O", "9b", 0.0386, 0.6726, 0.0618]], "relaxed_in": "r²SCAN+U (U = 1 eV on Cr)", "starting_structure": "a calculated one from the Alexandria database"}, "ground_state": {"method": "r²SCAN+U", "program": "dft", "energy_above_hull_meV_per_atom": 20, "magnetic_order": "ferromagnetic"}, "notes_on_the_results": {"notes": ["The conductivity would be 6% higher without four-phonon scattering, and unchanged in the relaxation-time approximation.", "Our own correction for the longest sound waves, which phono3py's mesh samples poorly, gives 14% of the conductivity.", "The grains' walls are taken to scatter every phonon. The conductivity in grains includes 0.56 W/(m K) of tunnelling, which was calculated again with the walls' scattering added to the modes' widths.", "Tunnelling isn't calculated again for the mean values without four-phonon scattering and with one isotope of each element, but is held at 0.56 W/(m K).", "By the fitted force constants, the lowest optical mode at Γ is 205 cm⁻¹, moving the atoms mostly along c, with 60% of its kinetic energy on Ga and 27% on Cr (25% on Cr1); and the lowest mode of the waves that double the cell, at q = (0, 1/2, 1), is 151 cm⁻¹, with 55% of its kinetic energy on Ga, 25% on Cr (13% on Cr2 and 12% on Cr1) and 17% on O. A mode can be low because its atoms are heavy, so these shares needn't show which atom is held most loosely.", "A separate calculation of its harmonic spectrum, by frozen waves, found no imaginary mode at its own wavevectors."]}, "run_times": {"this_property": ["Drawing of randomly displaced supercells: 2 s on 4 vCPUs (AMD EPYC).", "r²SCAN+U single point, 108 runs (spin-polarised): from 7 s (30 atoms, 18 k-points) to 26 s (50 atoms, 12 k-points) on 16 vCPUs (AMD EPYC), summing to 23 min.", "r²SCAN+U single point, 38 runs (spin-polarised): from 16 s (30 atoms, 9 k-points) to 38 s (40 atoms, 9 k-points) on 4 vCPUs (AMD EPYC), summing to 15 min.", "PBEsol+U single point, 2 runs (10 atoms, spin-polarised): 8 s (100 k-points) and 22 s (432 k-points) on 4 vCPUs (AMD EPYC).", "PBEsol+U relaxation (10 atoms, 100 k-points, spin-polarised, 5 steps): 13 s on 4 vCPUs (AMD EPYC).", "PBEsol+U single point with band energies (10 atoms, 432 k-points, bands at 140 k-points, spin-polarised): 11 s on 16 vCPUs (AMD EPYC).", "PBEsol+U single point with band energies, 2 runs (10 atoms, 432 k-points, spin-polarised): 21 s (bands at 30 k-points) and 21 s (bands at 19 k-points) on 4 vCPUs (AMD EPYC).", "PBEsol+U DFPT permittivity and Born charges with their ground state (10 atoms, 196 k-points, further k-points of its own for the field's response, spin-polarised): 22 s on 16 vCPUs (AMD EPYC).", "phono3py and FourPhonon, phonon Boltzmann transport with three-phonon scattering and randomly sampled four-phonon processes, after a fit of force constants to given forces (10 atoms, 1,089 three-phonon q-points): 4.5 min on 16 vCPUs (AMD EPYC).", "Together these used 8.6 vCPU-hours."]}}